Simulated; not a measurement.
{"formula": "CsCaTmCl6", "space_group": "P312", "property": "refractive index and optical absorption", "method": {"name": "r²SCAN+rVV10 by independent particles, moved to HSE06's gap, without excitons, local fields, phonons or spin–orbit coupling", "program": "our DFT code", "known_error": "We have no test with 4f electrons held in the core, and in our tests on 54 other crystals with direct gaps over 1.2 eV, it missed the refractive index measured below the gap by 3% on average."}, "notes": ["The 4f electrons of Tm are held in the core, so every transition from or to them is missing, and the real crystal can absorb light below these onsets.", "The onsets rest on HSE06's gap, which is too narrow in such halides, and leave out excitons, which lower a real edge and so take back part of that error. In our tests on five, that gap lay from 1.5 eV under the measured edge of absorption to 0.3 above it.", "The remaining notes are on the crystal's structure and ground state.", "Tm is calculated as trivalent, with its 4f electrons held in the core, so their moment and levels are left out. Its PAW file is pslibrary's, regenerated with an added f projector that was set by agreement with VASP.", "Tm's empty 4f level may really lie below the conduction band, and narrow the gap.", "The gap in r²SCAN+rVV10 is usually too narrow, unless a real 4f level lies inside it."], "structure": {"cell": {"a": 6.984, "c": 7.412}, "sites": [["Cs", "1a", 0, 0, 0], ["Ca", "1d", "1/3", "2/3", 0.5], ["Tm", "1f", "2/3", "1/3", 0.5], ["Cl", "6l", 0.3848, 0.0135, 0.704]], "relaxed_in": "r²SCAN+rVV10", "starting_structure": "a calculated one from the Alexandria database"}, "values": {"refractive_index_at_long_wavelengths": 1.6, "electronic_permittivity": 2.56, "refractive_index_at_589_nm": 1.62, "birefringence_at_long_wavelengths": 0.003, "birefringence_at_589_nm": 0.003, "abbe_number": 46, "onset_of_direct_absorption_at_1_per_μm_eV": 7.23, "onset_above_band_gap_eV": 0.06, "onset_of_direct_absorption_at_10_per_μm_eV": 7.35, "direct_absorption_at_589_nm_per_μm": 0, "efficiency_of_an_ideal_solar_cell_0.5_μm_thick_by_direct_absorption_percent": 0.0}, "ground_state": {"method": "r²SCAN+rVV10", "program": "our DFT code", "energy_above_hull_meV_per_atom": 30, "magnetic_order_without_4f_moments": "none"}, "notes_on_the_results": {"notes": ["Every transition is moved up by 0.92 eV, which makes the least direct gap 7.21 eV, as in HSE06. The band gap in HSE06 is 7.17 eV, and without phonons nothing is absorbed between the two.", "The transition across r²SCAN+rVV10's least direct gap, at M, is weak: its Kane energy 2|p|²/m is 0.08 eV, as a mean over polarisations (0.06 across c and 0.12 along c). That is summed over the 2 transitions within about 0.03 eV of the lowest. The first transition at that point whose mean Kane energy is 1 eV or more lies 0.28 eV higher.", "Up to 14 eV, the mean ε₂, smoothed by 0.1 eV, has peaks of 5.0 at 7.7 eV, 2.8 at 8.6 eV and 3.8 at 10.3 eV."]}, "run_times": {"this_property": ["Our DFT code, HSE06 single point with band energies (9 atoms, 3×3×3 k-mesh, bands at 7 k-points): 2.0 min on 16 vCPUs (Intel Xeon).", "Our DFT code, r²SCAN+rVV10 single point with independent-particle optics (9 atoms, 4×4×4 k-mesh, 105 bands, k·p interpolation between the k-points): 92 s on 4 vCPUs (Intel Xeon).", "Our DFT code, r²SCAN+rVV10 single point with independent-particle optics (9 atoms, 4×4×4 k-mesh, 1 k-point for the optics, 43 empty bands): 54 s on 4 vCPUs (Intel Xeon).", "Together these used 43 vCPU-minutes."]}}